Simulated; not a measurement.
{"formula": "PbClF", "space_group": "P4/nmm", "property": "effective masses", "method": {"name": "r²SCAN without spin–orbit coupling or phonons, as the bare bands' conductivity masses, averaged over each edge's carriers at 300 K", "program": "The DFT code and BoltzTraP2 26.3.1", "known_error": "Without spin–orbit coupling, masses in compounds of Tl, Pb, Bi, Po or At can be far off, and in our tests on two lead chalcogenides were about four times the measured ones or more."}, "notes": ["A carrier's mass is the harmonic mean over directions.", "The distance to the next band is the least at one k-point, among the states within 0.1 eV of the edge.", "Spin–orbit coupling on its heavy atoms can change the masses markedly.", "Coordinates of k are in the reciprocal axes of the conventional cell.", "The remaining notes are on the crystal's structure and ground state.", "Without spin–orbit coupling, the gap in r²SCAN of a halide of Tl or Pb is typically about 10% too narrow.", "With spin–orbit coupling a gap in r²SCAN is usually too narrow, so it needn't be nearer the real one than the gap without."], "caution": "Some of these results are doubtful; see the notes after them.", "values": {"electron_mass_mₑ": 0.45, "electron_masses_by_direction_mₑ": {"in the ab plane": 0.54, "along c": 0.34}, "electron_density_of_states_mass_mₑ": 0.45, "effective_density_of_conduction_states_at_300_K_per_cm3": 7.7e+18, "conduction_bottom_at": "Z", "distance_to_the_next_conduction_band_eV": 1.53, "hole_mass_mₑ": 1.2, "hole_masses_by_direction_mₑ": {"in the ab plane": 0.83, "along c": 9.7}, "hole_density_of_states_mass_mₑ": 6.1, "effective_density_of_valence_states_at_300_K_per_cm3": 3.8e+20, "valence_top_at": "Z", "distance_to_the_next_valence_band_eV": 0.0}, "structure": {"origin_choice": 2, "cell": {"a": 4.108, "c": 7.262}, "sites": [["Pb", "2c", 0.25, 0.25, 0.2043], ["Cl", "2c", 0.25, 0.25, 0.6502], ["F", "2a", 0.75, 0.25, 0]], "relaxed_in": "r²SCAN", "starting_structure": "a measured one from the Crystallography Open Database"}, "ground_state": {"method": "r²SCAN", "program": "dft", "energy_above_hull_meV_per_atom": 0, "magnetic_order": "none"}, "notes_on_the_results": {"notes": ["HSE06 puts the valence top near k = (0.4, 0, 0.33), so the holes' masses may differ from these."]}, "run_times": {"this_property": ["r²SCAN single point with band energies, 6 runs (6 atoms, 72 k-points): from 4 s (bands at 50 k-points) to 16 s (bands at 320 k-points) on 4 vCPUs (AMD EPYC), summing to 68 s.", "BoltzTraP2, band interpolation and Boltzmann transport (6 atoms, 3 bands, 744 irreducible k-points): 27 s on 4 vCPUs (AMD EPYC).", "Together these used 6.3 vCPU-minutes."]}}